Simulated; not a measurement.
{"formula": "SrRuGa4", "space_group": "Pmma", "property": "optical response and colour of a metal", "method": {"name": "r²SCAN", "program": "dft", "known_error": "In our tests on 21 metals, its reflectance near 633 nm missed the measured one by 4 percentage points in the median, but by 19 to 28 in copper, TiN and AuAl₂, and in an earlier test by 38 in VN."}, "notes": ["The spectrum is that of independent particles, without local fields or spin–orbit coupling. The free electrons' damping isn't calculated, but taken as 0.1 eV. The transitions between bands are smeared by 0.1 eV, and their lifetimes, which would smooth peaks and dips, are left out.", "A reflectance is a flat surface's at normal incidence, and the colour is that of its mirror reflection in daylight. They and ε are means over polarisations. The film is free-standing and has that mean ε, and the sunlight is AM1.5G. The sphere is far smaller than the wavelength, and a value for a range is a mean over photon energy. The dip is the lowest clear local minimum from 390 to 750 nm, and its place is only rough.", "The lowest plasmon is taken as the first energy at which ε₁ rises through zero with an ε₂ under 2, or under 5 if that zero is sharp. The strongest peak of energy loss can lie far higher. Over 8 eV ε₁ often grazes zero, so the plasmon can be many eV wide, and another zero could have counted. Its energy hasn't been tested against measurement."], "values": {"unscreened_plasma_energy_of_free_electrons_eV": 3.99, "least_unscreened_plasma_energy_over_polarisations_eV": 2.41, "polarisation_of_plasmon_and_onset": "along b", "lowest_plasmon_eV": 13.66, "interband_onset_eV": null, "reflectance_percent": {"450 nm": 52, "550 nm": 52, "633 nm": 49, "650 nm": 48}, "permittivity_at_633_nm": {"ε1": 6.6, "ε2": 20}, "dip_in_reflectance": {"wavelength_nm": 670, "reflectance_percent": 47}, "interband_ε2": {"0.5 eV": 31, "0.75 eV": 25, "1 eV": 18, "1.25 eV": 18, "1.5 eV": 17, "2 eV": 20, "3 eV": 14, "5 eV": 9.3}, "colour_CIELAB": {"L*": 77, "a*": -4, "b*": 0, "C*": 4}, "sunlight_absorbed_by_an_opaque_piece_percent": 46, "daylight_through_a_10_nm_film_percent": 21, "width_of_hyperbolic_range_eV": 0.0, "absorption_of_a_small_sphere_in_water_um2_per_um3": {"400 to 700 nm": 14, "700 to 1350 nm": 6.5}, "mean_interband_ε2_from_800_to_2500_nm": 21}, "structure": {"cell": {"a": 7.756, "b": 4.142, "c": 7.337}, "sites": [["Sr", "2e", 0.25, 0, 0.3783], ["Ru", "2e", 0.25, 0, 0.8142], ["Ga", "2a", 0, 0, 0], ["Ga", "2f", 0.25, 0.5, 0.0485], ["Ga", "4j", 0.0729, 0.5, 0.7056]], "relaxed_in": "r²SCAN", "starting_structure": "a calculated one from the Alexandria database"}, "ground_state": {"method": "r²SCAN", "program": "dft", "energy_above_hull_meV_per_atom": 99, "magnetic_order": "none"}, "notes_on_the_results": {"notes": ["The free electrons' plasma energy is 3.99 eV (3.8 along a, 5.3 along b and 2.4 along c). The plasmon is given for light polarised along b, where the crystal conducts best. That polarisation's ε₁ first rises through zero at 1.60 eV, but with an ε₂ of 13 that is too damped to count as a plasmon. The lowest zero that is sharp, or has little loss, is the plasmon at 13.66 eV.", "Up to 8 eV, the mean ε₂ of the transitions between bands has a local peak of 22 at 2.3 eV. For light polarised along b, the ε₂ of the transitions between bands is already over 1 at 0.3 eV, the lowest energy that is looked at, so no onset is given. A clear window, in which it stays under 1 just above the plasmon, is looked for only where the plasmon lies under 5 eV.", "At 633 nm, by axis, ε is 6.5 + 18i along a, 5.6 + 14i along b and 7.7 + 29i along c. Depending on the polarisation, it reflects 48% along a, 42% along b and 56% along c, a contrast of 14 points.", "The absorption of a small sphere of it in water has no strong, clear peak between 0.5 and 5 eV, but rises to 53 μm² per μm³ by 5 eV. The sphere's plasmon needs ε₁ near −3.5 and a small ε₂.", "From 2.23 eV to 3.47 eV, ε₁ is negative for one polarisation and positive for another, and that is the widest of several such stretches. But to count as hyperbolic it has to be larger in size than ε₂ in both, and no such range is 0.05 eV wide. Within that stretch it comes nearest at 2.43 eV, where ε is −0.11 + 24i along a, 3.4 + 18i along b and −4.1 + 21i along c."]}, "run_times": {"this_property": ["r²SCAN single point with independent-particle optics (12 atoms, 270 k-points, 135-point k-mesh for the optics, 168 bands, k·p interpolation between the k-points): 4.3 min on 4 vCPUs (Intel Xeon)."]}}